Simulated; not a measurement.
{"formula": "MgTiO3", "space_group": "R3c", "property": "point defect", "of": {"defect": "interstitial O"}, "method": {"name": "r²SCAN supercell at one k-point, searched from several starting structures in PBEsol, relaxed in VASP, given its energies by single points in our DFT code, corrected for its size, and set against HSE06's band edges", "program": "VASP 6.6.1 for the supercells' structures, with our DFT code for their energies, our DFT code for the band edges and the permittivity, and pydefect 0.10.1 for the correction", "known_error": "This sort of defect wasn't checked systematically, but donors' levels deeper than 0.1 eV were 0.4 eV from measured ones on average, and anion vacancies' 0.6 eV; formation energies were 0.5 eV off for Schottky and Frenkel pairs, nearly all in halides, and a like calculation of neutral oxygen vacancies was 0.8 eV off. All those tests but the oxygen vacancies' had VASP's energies for the supercells, and not our DFT code's. The cells weren't relaxed again in our DFT code, which would usually change the energies only slightly. A capture's relaxation and emission peak are more sensitive to that."}, "notes": ["Charges from +4 to −2 were calculated, in a supercell of 80 atoms whose images lie 10.1 Å apart. There, at one mean-value k-point, away from Γ, VASP relaxed 24 defect structures with PBEsol, and then, with r²SCAN, the best at each charge that the defect held. A relaxation stops, often at its first step in the second functional, once it is predicted to gain under 4 meV more in the first or 8 meV in the second, and that gain is counted. One that runs out of steps may have up to 50 meV left. The size correction (after Kumagai and Oba) uses a static permittivity of 17 to 24 by axis.", "Each charge's spin was chosen in PBEsol, at a k-point that splits degenerate levels, so a higher one may be the true one. Only its likeliest places were calculated, so a lower one may have been missed. Only the nearest neighbours are listed, so longer bonds may be left out. In such a compound of Ti, HSE06's gap may be too wide as well as too narrow, and the levels' depths err with it. The edges' error also passes into the formation energies of charged states, and of those with a shallow or localised carrier.", "The remaining notes are on the crystal's structure and ground state.", "In a wide-gap oxide of Ti, V, Nb, Ta, Mo or W, the gap in r²SCAN is typically 0 to 15% below the measured edge of absorption, by our tests."], "caution": "Some of these results are doubtful; see the notes after them.", "values": {"host_band_gap_eV": 5.11, "stable_charges": [3, 1, 0, -2], "further_charges_may_be_stable": true, "transition_levels": [{"charges": "+3/+1", "above_valence_band_eV": 0.98, "below_conduction_band_eV": 4.13}, {"charges": "+1/0", "above_valence_band_eV": 1.59, "below_conduction_band_eV": 3.52}, {"charges": "0/-2", "above_valence_band_eV": 3.0, "below_conduction_band_eV": 2.11}], "formation_energy_with_fermi_level_at_valence_band_top_eV": {"+3": -0.15, "+2": 0.89, "+1": 1.82, "0": 3.41, "-1": 6.66, "-2": 9.41}, "formation_energy_with_fermi_level_in_mid_gap_eV": 3.41, "growth_for_these_energies": {"favours_the_defect": "most", "chemical_potentials_from_elements_at_0_K_eV": {"O": -1.1}, "in_equilibrium_with": ["O₂ gas at 1000 K and 1 bar"]}, "opposite_growth": {"chemical_potentials_from_elements_at_0_K_eV": {"O": -4.15}, "in_equilibrium_with": ["solid Mg₂TiO₄ from the Materials Project", "solid Mg₁₁Ti₂₅O₆₀ from the Materials Project"], "adds_to_formation_energy_eV": 3.04}, "unpaired_electrons": {"+3": 1, "+1": 1, "0": 0, "-2": 0}, "capture_of_a_carrier": {"charge_before": -2, "captures": "hole", "zero_phonon_line_eV": 2.75, "relaxation_energy_eV": 1.07, "mean_phonon_energy_meV": 56, "huang_rhys_factor": 18.9, "classical_barrier_to_nonradiative_capture_eV": 0.66, "emission_peak_if_radiative_eV": 1.68, "emission_width_at_300_K_eV": 0.65}}, "structure": {"cell": {"a": 5.069, "c": 13.74}, "sites": [["Mg", "6a", 0, 0, 0], ["Ti", "6a", 0, 0, 0.2141], ["O", "18b", 0.0426, 0.3465, 0.2735]], "relaxed_in": "r²SCAN", "starting_structure": "a calculated one from the Materials Cloud three-dimensional crystals database, as copied in the data set Massive Atomic Diversity"}, "ground_state": {"method": "r²SCAN", "program": "our DFT code", "energy_above_hull_meV_per_atom": 21, "magnetic_order": "none"}, "notes_on_the_results": {"notes": ["Aligned by the mean electrostatic potential, HSE06's valence-band top lies 0.71 eV below r²SCAN's, and its conduction-band bottom 0.54 eV above r²SCAN's, whose gap is 3.86 eV with the supercell's settings. Unless it is said below, a deep level stays put while those edges move, so its depth changes by that edge's shift.", "The formation energies and levels are from single points in our DFT code with r²SCAN, at the same k-point, on the structures that VASP relaxed: the perfect cell's and the defect's at charges of +4, +3, +2, +1, 0, −1 and −2, and also as the trapped hole distorts it. The elements' energies are our DFT code's too, as the chemical potentials are. The structures, the spins, the orbitals that decide which states count and the relaxation that follows a capture are VASP's. So are r²SCAN's own gap and band edges above, and the energy by which the perfect crystal traps a carrier, which therefore compares only roughly with the energies here.", "The level (+3/+1) takes more than one electron at once, but there the charge +2 lies 0.05 eV higher, so near that a negative U isn't shown. The level (0/−2) takes more than one electron at once (negative U), and there the charge −1 lies 0.25 eV higher. It isn't clear whether one of its orbitals shifts with a band edge from r²SCAN to HSE06, which leaves its level (+4/+3) unsettled.", "At a charge of −2, it has 2 Ti at 1.91 to 1.99 Å, 1 Mg at 1.99 Å and 3 O at 2.17 to 2.33 Å. At a charge of 0, it has 1 O at 1.46 Å. At a charge of +1, with one unpaired electron and 73% of the atoms' spin on two O, it has 1 O at 1.34 Å. At a charge of +3, with one unpaired electron and 78% of the atoms' spin on two O, it has 2 O at 1.44 Å. At a charge of +4, it has 2 O at 1.43 Å.", "At a charge of +2 it or the atoms near it can rearrange, but the best such structure that was found misses being stable by 0.05 eV where it comes nearest: it has 2 O at 1.48 to 1.52 Å.", "These energies put the crystal 1 meV per atom above its competing phases of other formulas, which is within the functional's error, so it is taken as level with them, which narrows the chemical potentials' range or fixes them. From its element at 0 K, whatever else that would form, it costs 1.10 eV less.", "At a charge of −2 the defect can capture a hole from the valence-band top, which frees 2.75 eV. The atoms then move, by 2.4 amu^½ Å in mass-weighted distance, and give 1.07 eV to phonons, so the emission peaks at 1.68 eV. Of that relaxation, 0.30 eV is the correction for the cell's size, mostly for the ions' polarisation beyond it. The motion and its forces are only those within the cell. By the forces that set off that motion, the phonons' mean energy is 56 meV, and so the Huang–Rhys factor is 19. That makes the band 0.58 eV wide at half its height in the cold, and 0.65 eV at 300 K. The two states' parabolas cross 0.66 eV up, which is the classical barrier to capture without light. Any error in HSE06's gap passes into these energies. This capture is at the level (−1/−2), 2.75 eV above the valence-band top and 2.36 eV below the conduction-band bottom. That isn't among the levels above, since the state at a charge of −1 misses being stable by 0.25 eV where it comes nearest. In that state, with one unpaired electron and 83% of the atoms' spin on two O, it has 2 Ti at 1.98 Å, 3 O at 1.97 to 2.39 Å and 1 Mg at 2.12 Å. Stiff modes rule the phonons' mean energy, so the Huang–Rhys factor is a lower bound. The hole is taken from its band's edge, though by this method it first traps itself in this crystal, by 0.64 eV, which would lower the zero-phonon line by as much. In our tests in GaN, this method's emission peaks were 0.15 to 0.9 eV too low.", "At a charge of +4, but for the move of the valence-band top to HSE06's, holes are bound hardly more deeply than in the perfect crystal, if at all, and may lie on the host. So that charge isn't counted. Whether a charge more positive than +3 is stable isn't known, since that turns on an energy that this method can't give.", "These numbers aren't settled, and are only for information. With the Fermi level at the valence-band top, the formation energy came out at −0.38 eV at a charge of +4. Counted from the valence-band top, the runs put the level (+4/+3) at 0.23 eV.", "O₂ is taken as no richer than at 1000 K and 1 bar, and all else is at 0 K. With the Fermi level less than 0.05 eV above the valence-band top, or less than 0.41 eV below the conduction-band bottom, its energy is below zero, so it would form until it had pushed the Fermi level back.", "The remaining notes are on the crystal's structure and ground state.", "The crystal lies 21 meV per atom above another structure of this formula, a measured one (COD 9003758) in space group R-3."]}, "run_times": {"this_property": ["Our DFT code, r²SCAN single point, 10 runs: from 6 s (10 atoms, 108 k-points) to 29 s (81 atoms, 1 k-point, spin-polarised, charged cell) on 4 vCPUs, summing to 3.4 min.", "Our DFT code, HSE06 single point with band energies (10 atoms, 4×4×4 k-mesh, bands at 4 k-points): 18 s on 16 vCPUs (AMD EPYC).", "Our DFT code, r²SCAN single point with band energies, 2 runs (10 atoms, 6×6×6 k-mesh): 10 s (bands at 4 k-points) and 10 s (bands at 18 k-points) on 4 vCPUs.", "Our DFT code, r²SCAN DFPT Γ-point phonons, permittivity and Born charges with their ground state (10 atoms, 108 k-points, further k-points of its own for the field's response): 14 s on 16 vCPUs (AMD EPYC).", "pydefect, finite-size charge corrections, 35 runs: 2 to 4 s each on 4 vCPUs (AMD EPYC), summing to 1.7 min.", "Its runs, timed or not, include those on the perfect crystal, and any on an element, but not those behind its hull of competing phases."]}}